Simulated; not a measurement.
{"step": "SiH4* + Cl* → SiH3* + HCl*", "covered_by": "Cl*, 10 in the cell, or 6.3 a nm²", "face": "PtSi(011)", "about": "Part of a network of reactions for the thermal atomic layer deposition of PtSi on itself. The slab was cut from the crystal at rev-vdW-DF2's lattice (a = 5.657, b = 3.626, c = 5.967 Å), and is 8.2 Å thick, with its lowest 50% of atoms held and Si outermost. In rev-vdW-DF2 it had the lowest surface energy of 37 endings of 9 low-index faces that aren't polar, each in its smallest cell, at chemical potentials midway between those of the film's equilibria with its two neighbouring solids. In rev-vdW-DF2's tests of this slab with Cl, CO and an adatom, a finer k-mesh than the energies' moved an energy of adsorption by up to 0.02 eV (1.4%), and more held layers by 0.11 eV (9.7%), where the percentages are of those energies' mean size.", "method": "Plane-wave PAW DFT in our DFT code. rev-vdW-DF2 made the structures and vibrations, from starts that learned potentials proposed, and r²SCAN+rVV10, optB88-vdW and RPBE are single points on those structures. optB88-vdW is close kin to rev-vdW-DF2, so their agreement shows little. RPBE has no dispersion, so it binds large fragments too weakly, to the slab and to each other. A star marks what is adsorbed. Energies are electronic, with no zero-point energy unless they say so. PET-MAD ran with D3 dispersion. The slab is Pt48Si48, with its lowest 48 atoms held, in a cell of 1.58 nm² by 25 Å, with a dipole correction. Its k-mesh is 2×2 shifted for structures and 2×2 shifted for energies, which are extrapolated from a Gaussian smearing of 0.2 eV. Each energy had a search for lower electronic states. rev-vdW-DF2's also tested for a magnet, and the other methods have spin only where it found one. In a bond or a structure the slab's atoms are marked (s) and the layer's (l), and z is from the slab's highest atom under the layer alone. Atoms count as bonded within 1.22 times the sum of their covalent radii plus 0.1 Å, and hollows of different stacking aren't told apart. Wavenumbers are with the slab held still, so by the reduced mass the stretch of a bond to one of its atoms is too low, by up to about half where that atom is much the lighter. The layer is held still too, so the stretch of a heavy atom's bond to one of its light atoms can be several times too low. The layer's copies are spectators, and whatever the equation names is added to them. Every structure has that same count, which stay whole on the slab but are arranged anew, and its energy is taken against the layer alone, as its own search arranged it, which needn't be the lowest way. What is added can squeeze the spectators into the rest of a small cell, which can cost more than on a wide face at this coverage. Only a metal atom that is added, bare or in a complex, may bond to spectators, and not if one of its ligands is their like. Any other bond to one counts as another species, and so as another step. Whether such a layer would form, or last at a process's temperature, isn't tested here. Each reactant and product is at its lowest found, in a cell of its own with the whole layer. But SiH4* was sought by landing the free molecule, so a lower form may lie behind a barrier. A path may pass through such a form, and the values still count from the given one.", "the_layer_alone_in_rev-vdW-DF2": {"copies_by_their_bonds": {"Cl to 1 Si": 8, "Cl to 1 Pt and 1 Si": 2}}, "search": "The learned potential PET-MAD began 18 scans and 40 guesses with the bonds half made, tried tops in 80 further arrangements of the spectators, and refined the lowest. DFT tried 3 of its lowest paths, and a lower one may exist. Moves between sites, of the spectators too, are taken to be faster than the step.", "known_errors": ["Against 15 barriers of small molecules on Ru, Rh, Ir and NiAl, derived from measurements (three are those of functionals that match molecular beams, one of them RPBE), the mean absolute error was 0.41 eV (46% of the mean size) in rev-vdW-DF2, 0.50 (55%) in r²SCAN+rVV10, 0.35 (39%) in optB88-vdW and 0.16 (18%) in RPBE. On average rev-vdW-DF2 put the 7 from the gas 0.56 eV (77%) too low, the 5 splittings on the surface 0.29 eV (31%) too low and the 3 recombinations 0.28 eV (22%) too high. In rev-vdW-DF2, 29 differences between them of over 0.2 eV (0.87 on average) were 58% off, and 86% had the right sign. So rev-vdW-DF2 missed our pass mark (0.2 eV and 25%, with differences under 50% off and 85% right in sign). RPBE met it. Trends between faces are barely tested. No measured case had a halogen, a precursor or a large ligand, or was on Mo or a silicide.", "That check is of clean faces. Among spectators only two values were checked, water's binding among O on Ru and CO's barrier to burning among O on Rh (with 0.44 of a layer, against the measured 0.5), and the mean absolute error was 0.18 eV (20% of the mean size) in rev-vdW-DF2, 0.33 (37%) in r²SCAN+rVV10, 0.18 (21%) in optB88-vdW and 0.27 (30%) in RPBE. These are too few for a pass.", "A lower arrangement may exist. A fragment that is no step's reactant has seldom had such a start.", "Of 161 random states and tops on covered faces, a search twice as long from another seed found one lower by over 0.1 eV for 29 (18%), by 1.12 eV at most, and only a higher one for 25. It found one for 1 of the 2 that had none.", "In 14 random cases with no spin in the narrower cells, VASP's r²SCAN+rVV10 gave the saddles' heights over their two ends within 0.008 eV of this program's on average (1.0% of their mean size), and 0.04 eV at worst."], "outcome": "On the lowest proposed path DFT couldn't converge this step's saddle, so the barrier is only an estimate, which may be too high or too low. The top is no stationary point: DFT relaxed it with its reacting coordinates held where PET-MAD's path was highest, and with springs on any other bond within the adsorbate that was about to part. ", "top_above_the_reactants_eV": {"clean": {"rev-vdW-DF2": 1.39, "r²SCAN+rVV10": 1.39, "optB88-vdW": 1.54, "RPBE": 1.52}}, "top_above_the_products_eV": {"clean": {"rev-vdW-DF2": 0.77, "r²SCAN+rVV10": 0.72, "optB88-vdW": 0.87, "RPBE": 0.9}}, "reaction_energy_eV": {"covered": {"rev-vdW-DF2": -0.09, "r²SCAN+rVV10": -0.14, "optB88-vdW": 0.03, "RPBE": -0.17, "range": "0.20 eV, 186% of their mean size (0.17 eV without RPBE)", "signs": "too near zero to tell"}, "clean": {"rev-vdW-DF2": 0.62, "r²SCAN+rVV10": 0.66, "optB88-vdW": 0.67, "RPBE": 0.62}}, "in_rev-vdW-DF2": {"apart": {"SiH4*": "it lies clear of the slab", "Cl*": "Cl to 1 Si", "HCl*": "it lies clear of the slab", "SiH3*": "Si to 1 Pt"}, "at_the_top": {"bonds_to_the_slab_Å": {"Si1–Pt(s)": [2.46], "H3–Pt(s)": [1.95], "Cl6–Pt(s)": [2.57]}, "own_bonds_Å": {"Si1–H2": 1.49, "Si1–H4": 1.49, "Si1–H5": 1.49, "H3–Cl6": 1.64}, "bader_charge_e": 0.24, "bader_charges_e": {"Si1": 2.33, "H2": -0.65, "H3": 0.2, "H4": -0.63, "H5": -0.64, "Cl6": -0.37}, "work_function_eV": {"the_layer_alone": 5.53, "with_it": 5.47}, "wavenumbers_cm-1": "833i 110 129 157 206 216 272 306 536 570 688 843 873 937 942 2151 2196 2205", "to_the_nearest_spectators_Å": ["H2–Cl(l) 3.22", "Cl6–Cl(l) 3.34", "Cl6–Cl(l) 3.44"]}}, "notes_on_the_results": {"doubts": ["SiH3*, with the layer, moves an atom of the slab by about 0.88 Å, so it doesn't simply lie on the face as that was cut."]}, "run_times": ["a search for a fragment's layers with the learned potential PET-MAD (120 atoms): 2,849 s on 16 vCPUs (AMD EPYC).", "anneals by molecular dynamics, and relaxations with a learned potential, and not DFT (106 atoms): 111 s on one shared H100.", "relaxations with a learned potential, and not DFT (106 atoms): 1 s on one shared H100.", "rev-vdW-DF2 relaxation of a slab in our DFT code, 5 runs (106 atoms): 93 to 160 s each on 16 vCPUs (AMD EPYC).", "rev-vdW-DF2 single point on a slab in our DFT code, with a search for lower electronic states, 3 runs (106 to 112 atoms): 44 to 606 s each on 16 vCPUs (AMD EPYC, Intel Xeon).", "a search for a fragment's poses with the learned potential PET-MAD (101 atoms): 230 s on 16 vCPUs (Intel Xeon).", "a search for a step's saddles with the learned potential PET-MAD, 2 runs (102 to 112 atoms): 2,026 to 2,322 s each on 16 vCPUs (AMD EPYC).", "a search for a fragment's poses among spectators with the learned potential PET-MAD (111 atoms): 621 s on 16 vCPUs (Intel Xeon).", "rev-vdW-DF2 search for a saddle and its ends in our DFT code, with the learned potential PET-MAD choosing the steps (112 atoms): 5,696 s on 16 vCPUs (AMD EPYC).", "r²SCAN+rVV10 single point on a slab in our DFT code, with a search for lower electronic states, 2 runs (106 to 112 atoms): 136 to 267 s each on 16 vCPUs (AMD EPYC).", "optB88-vdW single point on a slab in our DFT code, with a search for lower electronic states, 2 runs (106 to 112 atoms): 69 to 130 s each on 16 vCPUs (AMD EPYC, Intel Xeon).", "RPBE single point on a slab in our DFT code, with a search for lower electronic states, 2 runs (106 to 112 atoms): 28 to 41 s each on 16 vCPUs (AMD EPYC).", "rev-vdW-DF2 force constants of an adsorbate by finite differences in our DFT code (112 atoms): 1,718 s on 16 vCPUs (Intel Xeon)."]}